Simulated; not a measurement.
{"formula": "RbWCl6", "space_group": "C2/c", "property": "orbital make-up of the electronic states", "method": {"name": "r²SCAN+U+rVV10 (U = 3 eV on W), with Löwdin's projections of the states", "program": "our DFT code", "known_error": "In our tests on eleven compounds of Cr to Ni, VASP's U, which acts on other orbitals than our DFT code's, gave the d states 1 to 9 points more of the valence edge, in one made the lowest empty state another band's, and moved the d states' centre up by up to 0.4 eV and the anion's p down by up to 0.6 in the five where those were compared, while another choice of orbitals often changes a share by 10 to 60% of itself."}, "notes": ["Our DFT code projects the states on free atoms' orbitals, made orthogonal by Löwdin's method, and our own script averages over energy, so counts and shares are approximate.", "A shell's centre is the mean energy of the middle 80% of its filled states, over all its element's atoms, and its marks are the means around their 10% and 90% points. Its count includes its share of the bonds, so a formally empty shell has one too.", "Energies are from the valence-band top, and states are counted down to −17 eV. A shell may have gaps between its marks, so its centre is a mean and needn't be a level. Weight in a distant band can pull a mark far out, and the centre too.", "The U lowers the filled states of the shell that it acts on and raises the empty ones, so these figures depend on its size.", "The shares of the highest filled and the lowest empty state are means over any states that are degenerate with them. Those within 0.3 eV can differ, since a flatter band nearby can outweigh that state.", "The rest of the states lies in shells that aren't named, such as most elements' outer s, or in no orbital, as between the atoms. Most metals' empty p shells aren't projected on, so their neighbours' counts and shares take in part of that weight.", "These states are calculated without spin–orbit coupling, which would split Rb 4p and W 5d.", "The remaining notes are on the crystal's structure and ground state.", "The magnetic orders were compared without spin–orbit coupling, which is strong on W, and can change which is lowest.", "r²SCAN+U+rVV10 can choose the wrong magnetic order, or give one to a crystal that really has none.", "A U can give moments to a compound with one d electron that really has none, as it does the metal SrVO₃, and VO₂, whose ions really pair."], "caution": "The crystal's structure or ground state is in some doubt; see the notes after the results.", "structure": {"cell": {"a": 11.672, "b": 6.167, "c": 11.938, "beta": 101.61}, "sites": [["Rb", "4e", 0, 0.0956, 0.25], ["W", "4c", 0.25, 0.25, 0], ["Cl", "8f", 0.0783, 0.4003, 0.8962], ["Cl", "8f", 0.1475, 0.0613, 0.535], ["Cl", "8f", 0.2126, 0.4101, 0.1678]], "relaxed_in": "r²SCAN+U+rVV10 (U = 3 eV on W)", "starting_structure": "a calculated one from the Materials Project"}, "values": {"filled_shells": {"Rb 4p": {"electrons_per_atom": 6.0, "centre_eV": -9.37, "lower_mark_eV": -9.4, "upper_mark_eV": -9.3}, "W 5d": {"electrons_per_atom": 4.1, "centre_eV": null, "lower_mark_eV": null, "upper_mark_eV": -1.3}, "Cl 3p": {"electrons_per_atom": 5.4, "centre_eV": -2.5, "lower_mark_eV": -4.6, "upper_mark_eV": -1.1}}, "shares_within_0.3_eV_of_the_valence_band_top_percent": {"Cl 3p": 57, "W 5d": 41, "the rest": 3}, "shares_within_0.3_eV_of_the_conduction_band_bottom_percent": {"W 5d": 66, "Cl 3p": 31, "the rest": 3}, "shares_of_the_highest_filled_state_percent": {"Cl 3p": 59, "W 5d": 39, "the rest": 2}, "shares_of_the_lowest_empty_state_percent": {"W 5d": 69, "Cl 3p": 28, "the rest": 3}}, "ground_state": {"method": "r²SCAN+U+rVV10", "program": "our DFT code", "energy_above_hull_meV_per_atom": 0, "magnetic_order": "antiferromagnetic", "kind_of_order_is_decided_in_this_method": false}, "notes_on_the_results": {"notes": ["Part of W 5d lies far down, among the s bands, which pull its lower mark down to −10.4 eV, and can pull its centre too, which comes out at −4.23 eV, so neither is given as a value.", "The highest energy at which Rb 4p holds most of the states is −9.31 eV, and the next band begins 3.95 eV above that.", "The remaining notes are on the crystal's structure and ground state.", "The magnetic order is undecided, since the lowest states are too close to rank with confidence.", "The gap depends on the order: in r²SCAN+U+rVV10 and on the same k-points, another state, with a net moment of 1.0 μB per formula unit, has a gap that is 0.16 eV narrower.", "The electrons with a U may settle in several states, and this is the lowest that a search found in this cell.", "The gap in r²SCAN+U+rVV10 may be too narrow, but a U on Mo or W can also open a gap in a crystal that is really a metal."]}, "run_times": {"this_property": ["Our DFT code, r²SCAN+U+rVV10 single point with density of states (16 atoms, 75 k-points, 500-point k-mesh for the density of states, spin-polarised): 4.6 min on 16 vCPUs (Intel Xeon)."]}}